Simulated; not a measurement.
{"formula": "CaZn3O4", "space_group": "Amm2", "property": "refractive index and optical absorption", "method": {"name": "r²SCAN by independent particles, moved to HSE06's gap, without excitons, local fields, phonons or spin–orbit coupling", "program": "dft", "known_error": "In our tests on 54 crystals with direct gaps over 1.2 eV, it missed the refractive index measured below the gap by 3% on average, while Abbe numbers were about a quarter too high, and absorption near the edge was often only half the measured."}, "notes": ["The onsets share the error of HSE06's gap. In our tests on 31 oxides and halides of Zn, Cd, Ga, In, Ge, Sn or Sb, HSE06's gap was nearly always narrower than the measured one, by 0.55 eV on average.", "The remaining notes are on the crystal's structure and ground state.", "The gap of an oxide of Zn, Cd, In or tetravalent Sn in r²SCAN is often half the real one."], "structure": {"cell": {"a": 3.318, "b": 7.494, "c": 8.043}, "sites": [["Ca", "2a", 0, 0, 0], ["Zn", "2a", 0, 0, 0.3939], ["Zn", "4e", 0.5, 0.202, 0.6757], ["O", "2b", 0.5, 0, 0.2429], ["O", "2b", 0.5, 0, 0.8198], ["O", "4d", 0, 0.2042, 0.5461]], "relaxed_in": "r²SCAN", "starting_structure": "a calculated one from the Alexandria database"}, "values": {"refractive_index_at_long_wavelengths": 1.93, "electronic_permittivity": 3.74, "refractive_index_at_589_nm": 2.0, "refractive_index_at_589_nm_by_polarisation": {"along a": 2.0, "along b": 2.02, "along c": 1.99}, "birefringence_at_long_wavelengths": 0.037, "birefringence_at_589_nm": 0.038, "abbe_number": 14, "onset_of_direct_absorption_at_1_per_μm_eV": 2.9, "onset_above_band_gap_eV": 0.06, "onset_of_direct_absorption_at_10_per_μm_eV": 3.7, "direct_absorption_at_589_nm_per_μm": 0, "efficiency_of_an_ideal_solar_cell_0.5_μm_thick_by_direct_absorption_percent": 5.7}, "ground_state": {"method": "r²SCAN", "program": "dft", "energy_above_hull_meV_per_atom": 97, "magnetic_order": "none"}, "notes_on_the_results": {"notes": ["Every transition is moved up by 1.16 eV, which makes the least direct gap 2.87 eV, as in HSE06. The band gap in HSE06 is 2.84 eV, and without phonons nothing is absorbed between the two.", "The transition across r²SCAN's least direct gap, at Γ, is allowed: its Kane energy 2|p|²/m is 2.03 eV, as a mean over polarisations (4.7 along a, 1.4 along b and 0.00 along c). That is summed over the 2 transitions within about 0.03 eV of the lowest. Another strong transition lies only 0.05 eV higher, and isn't counted.", "The polarisations' onsets lie close together: their spread, from where one reaches 1 per μm to where all do, is 0.07 eV.", "Sunlight (AM1.5G) offers 2.8 mA/cm² above the band gap of 2.84 eV, of which a film 500 nm thick on a mirror, with no reflection at its front, absorbs 2.4. With only the radiative loss of a perfect absorber with that gap, a film's efficiency would be 5.7%."]}, "run_times": {"this_property": ["HSE06 single point with band energies (8 atoms, 105 k-points, bands at 5 k-points): 17 s on 16 vCPUs (AMD EPYC).", "r²SCAN single point with independent-particle optics, 2 runs (8 atoms, 168 k-points): 12 s (1 k-point for the optics, 17 empty bands) and 2.2 min (28 empty bands) on 4 vCPUs (AMD EPYC).", "Together these used 14 vCPU-minutes."]}}